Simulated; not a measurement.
{"formula": "Ag2CdBr2Cl2", "space_group": "Pmn2_1", "property": "relaxed structure and formation energy", "method": {"name": "r²SCAN+rVV10", "program": "dft"}, "notes": ["The hull is built from a list of measured and predicted phases of these elements, in the same method. Most of those were relaxed by a learned potential and then loosely by DFT, which in a few left the potential's cell as it was.", "In our tests the cohesive energies of 22 transition metals missed by 0.4 eV per atom on average, and a compound carries its elements' errors in proportion.", "A label such as Br1 counts that element's sites, in the structure's order.", "The formation energy is relative to fcc Ag, hcp Cd, solid Br₂ and Cl₂ molecules.", "Our list of phases has no other structure of this formula, so none was compared.", "r²SCAN+rVV10 puts Cu's and Ag's filled d levels too high, so such a compound's gap is typically 1 to 2 eV too narrow, and can close."], "caution": "Some of these results are doubtful; see the notes after them.", "values": {"formation_energy_eV_per_atom": -0.761, "energy_above_hull_meV_per_atom": 100, "cohesive_energy_eV_per_atom": 2.65, "band_gap_eV": 1.98, "gap_is_direct": false, "least_direct_gap_eV": 2.03, "density_g_per_cm3": 4.79, "volume_Å3_per_atom": 27.69, "magnetic_order": "none", "dimensions_of_bonding": 3, "is_polar": true, "nearest_neighbours_Å": {"Cd–Cl": 2.5, "Ag–Cl": 2.53, "Cd–Br": 2.57}, "neighbours": {"Ag": "2 Cl at 2.53 and 2.63 Å, 2 Br at 2.64 and 2.81 Å and 1 Ag at 3.05 Å [AgCl₂Br₂, with angles of 91 to 136°]", "Cd": "2 Cl at 2.50 Å and 2 Br at 2.57 and 2.62 Å [CdCl₂Br₂ tetrahedron, angles 106 to 117°]", "Br1": "1 Cd at 2.62 Å and 2 Ag at 2.64 Å", "Br2": "1 Cd at 2.57 Å and 2 Ag at 2.81 Å", "Cl": "1 Cd at 2.50 Å and 2 Ag at 2.53 and 2.63 Å"}, "shortest_distances_of_other_pairs_Å": {"Ag–Cd": 4.0}, "lowest_mixture_of_other_formulas": [{"formula": "AgBr", "space_group": "Fm-3m", "share_of_atoms": 0.571, "formation_energy_eV_per_atom": -0.436, "structure_is_from": "the Materials Project"}, {"formula": "CdCl2", "space_group": "R-3m", "share_of_atoms": 0.429, "formation_energy_eV_per_atom": -1.429, "structure_is_from": "the Materials Project"}], "energy_above_that_mixture_meV_per_atom": 100}, "structure": {"cell": {"a": 7.669, "b": 7.401, "c": 6.831}, "sites": [["Ag", "4b", 0.1987, 0.1833, 0], ["Cd", "2a", 0, 0.6847, 0.0256], ["Br", "2a", 0, 0.3846, 0.2287], ["Br", "2a", 0, 0.6522, 0.6505], ["Cl", "4b", 0.2625, 0.8573, 0.1349]], "relaxed_in": "r²SCAN+rVV10", "before_relaxation": {"source": "a calculated one, made by putting other elements into a structure from the Materials Project or the Crystallography Open Database and relaxing it with the learned potential PET-OMat", "space_group": "Pmn2_1", "cell": {"a": 8.808, "b": 7.416, "c": 7.034}, "sites": [["Ag", "4b", 0.247, 0.1714, 0], ["Cd", "2a", 0, 0.6751, 0.0118], ["Br", "2a", 0, 0.3406, 0.1459], ["Br", "2a", 0, 0.6616, 0.6355], ["Cl", "4b", 0.2338, 0.8374, 0.1289]]}}, "notes_on_the_results": {"notes": ["DFT reaches this structure both by itself and after a learned potential has taken the relaxation's first steps. No distortion of lower symmetry was looked for, except any that an order of spins or orbitals brings, so the crystal may be unstable against one.", "The crystal's relaxation moved far from the starting structure.", "Through its 2 Br and 2 Cl, Ag shares corners with 4 Ag (Ag–Br/Cl–Ag 70 to 118°) and 4 Cd. Through its 2 Br and 2 Cl, Cd shares corners with 8 Ag.", "No moments survive from a start with parallel spins.", "The band gap is indirect, from the zone-boundary point k = (0, 0.5, 0) to Γ. The least direct gap lies at Γ. Here k is in the reciprocal axes of the conventional cell."], "on_the_method": {"known_error": "On compounds with a large volume per atom in our tests, it missed measured formation enthalpies by 0.06 eV per atom and volumes by 1.7% on average. Its competing phases and elements may have used any of our builds. Put on one zero, their energies agreed within 0.13 meV per atom in nine of ten, but about one magnetic run in fifty ended in another state."}}, "run_times": {"relaxation_and_ground_state": ["The learned potential PET-MAD, first guess at the structure, which DFT may not use (14 atoms): 10 s on 4 vCPUs (AMD EPYC).", "r²SCAN+rVV10 single point, 3 runs (14 atoms): from 29 s (24 k-points, spin-polarised) to 55 s (96 k-points) on 4 vCPUs (Intel Xeon), summing to 2.0 min.", "r²SCAN+rVV10 relaxation, 5 runs (14 atoms): from 7 s (3×3×3 k-mesh, 2 steps) to 30 s (24 k-points, 13 steps) on 16 vCPUs (Intel Xeon), summing to 83 s.", "r²SCAN+rVV10 single point with band energies (14 atoms, 36 k-points, bands at 35 k-points): 12 s on 16 vCPUs (Intel Xeon).", "r²SCAN+rVV10 single point with band energies (14 atoms, 36 k-points, bands at 8 k-points): 24 s on 4 vCPUs (Intel Xeon).", "Together these used 35 vCPU-minutes."]}}